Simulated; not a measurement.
{"formula": "C11H16N2O2SiW", "space_group": "P-1", "property": "effective masses", "method": {"name": "r²SCAN+rVV10 without spin–orbit coupling or phonons, as the bare bands' conductivity masses, averaged over each edge's carriers at 300 K", "program": "The DFT code and BoltzTraP2 26.3.1"}, "notes": ["A carrier's mass is the harmonic mean over directions.", "The distance to the next band is the least at one k-point, among the states within 0.1 eV of the edge.", "A density-of-states mass gives the effective density of states at 300 K, and can lie under the conductivity mass where a band isn't parabolic.", "Values are capped at 50 mₑ. A heavier mass is only rough, and the interpolation's noise can make it far too light.", "Coordinates of k are in the reciprocal axes of the conventional cell.", "The remaining notes are on the crystal's structure and ground state.", "In a crystal of molecules, the gap in r²SCAN+rVV10 was typically 35 to 45% narrower than by G₀W₀ in our tests."], "values": {"electron_mass_mₑ": "over 50", "electron_masses_by_direction_mₑ": {"at 20° from [110]": 35, "at 4° from c": "over 50", "at 19° from [1−10]": "over 50"}, "electron_density_of_states_mass_mₑ": 16, "effective_density_of_conduction_states_at_300_K_per_cm3": 1.7e+21, "conduction_bottom_at": "near k = (0.35, 0.22, −0.08)", "distance_to_the_next_conduction_band_eV": 0.02, "hole_mass_mₑ": 8.0, "hole_masses_by_direction_mₑ": {"at 3° from a": 2.9, "at 5° from b": "over 50", "at 5° from the normal to the ab plane": "over 50"}, "hole_density_of_states_mass_mₑ": 7.6, "effective_density_of_valence_states_at_300_K_per_cm3": 5.2e+20, "valence_top_at": "zone-boundary point k = (0, 0.5, −0.5)", "distance_to_the_next_valence_band_eV": 0.06}, "structure": {"cell": {"a": 6.224, "b": 10.512, "c": 10.741, "alpha": 103.82, "beta": 95.32, "gamma": 93.74}, "sites": [["N", "2i", 0.0326, 0.3276, 0.1859], ["N", "2i", 0.1687, 0.3707, 0.2757], ["H", "2i", 0.0724, 1.0006, 0.1452], ["H", "2i", 0.174, 0.4079, 0.9078], ["H", "2i", 0.2076, 0.752, 0.4633], ["H", "2i", 0.1779, 0.8709, 0.6066], ["H", "2i", 0.1933, 0.7054, 0.6102], ["H", "2i", 0.1635, 0.4389, 0.6875], ["H", "2i", 0.2323, 0.0298, 0.4691], ["H", "2i", 0.2409, 0.6176, 0.1943], ["H", "2i", 0.2796, 0.1714, 0.9362], ["H", "2i", 0.2832, 0.1835, 0.2598], ["H", "2i", 0.2283, 0.1161, 0.6316], ["H", "2i", 0.212, 0.5026, 0.5541], ["H", "2i", 0.3959, 0.8724, 0.229], ["H", "2i", 0.4566, 0.3194, 0.3557], ["H", "2i", 0.4239, 0.4377, 0.6338], ["H", "2i", 0.4617, 0.1331, 0.5524], ["W", "2i", 0.149, 0.7407, 0.9659], ["Si", "2i", 0.1706, 0.2629, 0.4853], ["C", "2i", 0.0684, 0.3179, 0.8814], ["C", "2i", 0.0637, 0.8976, 0.1449], ["C", "2i", 0.1235, 0.1935, 0.8978], ["C", "2i", 0.1298, 0.7697, 0.5523], ["C", "2i", 0.1525, 0.6958, 0.1714], ["C", "2i", 0.2342, 0.8296, 0.1898], ["C", "2i", 0.2882, 0.2777, 0.3312], ["C", "2i", 0.2849, 0.1228, 0.5397], ["C", "2i", 0.2499, 0.4248, 0.6021], ["C", "2i", 0.315, 0.8646, 0.8945], ["C", "2i", 0.3888, 0.6339, 0.9193], ["O", "2i", 0.4154, 0.9402, 0.8543], ["O", "2i", 0.4681, 0.43, 0.1043]], "relaxed_in": "r²SCAN+rVV10", "starting_structure": "a measured one from the Crystallography Open Database"}, "ground_state": {"method": "r²SCAN+rVV10", "program": "dft", "energy_above_hull_meV_per_atom": 343, "magnetic_order": "none"}, "notes_on_the_results": {"notes": ["Electrons, whose edge lies at a point near k = (0.35, 0.22, −0.08): 34.7 mₑ at 20° from [110], 120 at 4° from c and 170 at 19° from [1−10], with a harmonic mean of 70. Their density-of-states mass, with all bands and valleys, is 16.5 mₑ. At the edge's own wavevector, the next band lies 0.08 eV higher. Among the states within 0.1 eV of the edge, that vertical distance falls to about 0.02 eV.", "Holes, whose edge lies at the zone-boundary point k = (0, 0.5, −0.5): 2.88 mₑ at 3° from a, 55 at 5° from b and 130 at 5° from the normal to the ab plane, with a harmonic mean of 8.04. Their density-of-states mass, with all bands and valleys, is 7.59 mₑ. At the edge's own wavevector, the next band lies 0.09 eV lower. Among the states within 0.1 eV of the edge, that vertical distance falls to about 0.06 eV.", "The remaining notes are on the crystal's structure and ground state.", "Its volume ends 6% smaller than in the measured structure from which it began. The calculation leaves out thermal and zero-point expansion."], "on_the_method": {"known_error": "We have no test on crystals of molecules or on bands as narrow as its electrons' and holes', whose masses depend strongly on the functional, and whose real carriers often hop as small polarons."}}, "run_times": {"this_property": ["r²SCAN+rVV10 single point with band energies, 5 runs (66 atoms, 16 k-points): from 9 s (bands at 1 k-point) to 98 s (bands at 320 k-points) on 16 vCPUs, summing to 3.8 min.", "BoltzTraP2, band interpolation and Boltzmann transport (66 atoms, 7 bands, 162 irreducible k-points): 3 s on 4 vCPUs (AMD EPYC).", "Together these used 62 vCPU-minutes."]}}